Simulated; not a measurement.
{"formula": "LiTaO3", "space_group": "R3c", "property": "barrier to an ion's migration", "of": {"ion": "Li", "charge": 1, "mechanism": "interstitial", "path": "the easiest"}, "method": {"name": "r²SCAN in a supercell, on paths from nudged elastic bands in the learned potential PET-MAD", "program": "The DFT code, with UPET 0.3.1 and ASE 3.30 for the paths", "known_error": "For insulators' own interstitials we have compared only four barriers with measurements, and plain r²SCAN was 0.2 to 0.4 eV too low for F in three fluorites, and 0.06 for Ag in AgBr."}, "notes": ["The barrier is the least energy, above the lowest form of one isolated interstitial, at which the hops that were found join into an endless path. The energy to make the interstitial, its binding to other defects, and zero-point motion are left out.", "The supercell has 80 atoms and repeats every 10.3 Å, with the crystal's lattice held. The interstitial is made by adding Li⁺, against a uniform background charge, so no polaron goes with it.", "The potential's own values, the hops' lengths, the neighbours at the saddle and the size corrections come from structures that the learned potential PET-MAD relaxed and DFT didn't. The potential was trained on r²SCAN, and has no notion of charge.", "Each energy has its own size correction, for the strain between the defect and its periodic copies, which the potential finds in a cell of 320 atoms.", "Fixed settings of the search for hops, unless a run says otherwise: BFGS relaxes the defect's forms to 0.015 eV/Å or for 150 steps, whichever comes first. A band starts with 5 to 9 images between its ends, and has springs of 1 eV/Å² and the improved tangent. FIRE moves it to 0.3 eV/Å or for 25 steps, and then, with its top image climbing and looser limits for the others, to 0.04 eV/Å or for 80 steps. A band that passes a resting place is split there. A top image that hasn't settled is then moved on its own, by BFGS. A hop is given up if its ends relax to other places, if over 0.12 eV/Å is left on its top image, or if an atom jumps over 2.2 Å between images. In a larger cell BFGS relaxes each form and saddle to 0.01 eV/Å or for 110 steps, with a saddle kept from moving along its band. Any band still running 120 minutes into the search is stopped, and so is any relaxation at 180 minutes.", "Fixed settings of DFT's correction of a hop: it takes up to 10 quasi-Newton steps, which start from the potential's force constants and move no atom over 0.2 Å. They end once the next is predicted to change the energy by under 0.02 eV, or 0.06 after the last that is allowed, and that change is added. A saddle whose first forces reach 0.15 eV/Å (rms) is also tested by a step off it.", "The values leave out spin–orbit coupling.", "The remaining notes are on the crystal's structure and ground state.", "In a wide-gap oxide of Ti, V, Nb, Ta, Mo or W, the gap in r²SCAN is typically 0 to 15% below the measured edge of absorption, by our tests.", "With spin–orbit coupling a gap in r²SCAN is usually too narrow, so it needn't be nearer the real one than the gap without."], "caution": "Some of these results are doubtful; see the notes after them.", "structure": {"cell": {"a": 5.137, "c": 13.801}, "sites": [["Li", "6a", 0, 0, 0], ["Ta", "6a", 0, 0, 0.2169], ["O", "18b", 0.0472, 0.3437, 0.2857]], "relaxed_in": "r²SCAN", "starting_structure": "a measured one from the Crystallography Open Database"}, "values": {"barrier_eV": 0.8, "path_crosses_the_crystal": "in all three directions", "hops_calculated_in_DFT": [{"between": "two like interstitial sites", "atoms_move_by_Å": [3.04, 1.6], "saddle_above_the_lowest_form_eV": 0.8}], "neighbours_of_the_ion_that_moves_farthest": {"at_the_limiting_saddle": "2 O at 1.74 Å, 2 more O at 2.07 to 2.26 Å and 2 Li at 2.46 Å", "nearest_other_atom_there": "O at 2.54 Å", "nearest_O_there_had_they_not_moved": "1.45 to 1.58 Å"}, "size_correction_in_the_barrier_eV": 0.0, "by_the_learned_potential_alone": {"barrier_eV": 0.77, "energies_along_the_limiting_hop_without_size_correction_eV": [0.0, 0.14, 0.46, 0.78, 0.62, 0.26, 0.0], "limiting_hop_bows_by_Å": 0.0}}, "ground_state": {"method": "r²SCAN", "program": "dft", "energy_above_hull_meV_per_atom": 0, "magnetic_order": "none"}, "notes_on_the_results": {"notes": ["As the potential relaxes it, without DFT, the interstitial is at (0.00, 0.00, 0.38), with 6 O at 2.04 to 2.09 Å and 1 Ta at 2.51 Å.", "For the interstitial and the saddle, DFT's energy is that of a structure which the potential relaxed and DFT didn't, since DFT's forces on it were already small.", "On the potential's interstitial and saddle, r²SCAN found forces of 0.05 eV/Å (rms), so small that the energy to be gained by relaxing was only estimated.", "In the supercell the potential has 0.78 eV for the saddle that limits its own easiest path, and on the same structures, with no atom moved, a second potential, PET-OMat, has 0.80 eV.", "The search follows a limited number of forms and hops, and can miss a lower path. Of 4 candidate hops, 3 were followed to a saddle.", "The remaining notes are on the crystal's structure and ground state.", "Learned potentials relaxed some other structures of this formula and put them higher, and DFT didn't calculate them, so one may still be lower."]}, "run_times": {"this_property": ["The learned potential PET-MAD, relaxations and nudged elastic bands for an interstitial's hops (81 atoms, at least 3 paths, minima and saddles relaxed again with 321 atoms): 6.8 min on 16 vCPUs (AMD EPYC).", "The learned potential PET-MAD, finite-difference Hessian to precondition DFT's steps, 2 runs (81 atoms): 78 s each on 4 vCPUs (Intel Xeon).", "r²SCAN single point, 2 runs (81 atoms, 1 k-point, charged cell): 38 s each on 4 vCPUs (Intel Xeon).", "Together these used 2.1 vCPU-hours."]}}